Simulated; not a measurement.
{"formula": "ScTi2SnN", "space_group": "P4/mmm", "property": "orbital make-up of the electronic states", "method": {"name": "r²SCAN, with Löwdin's projections of the states", "program": "our DFT code", "known_error": "In our tests on 61 crystals, our DFT code and VASP agreed within 0.05 eV on a centre and 1 point on a share nine times in ten, but another choice of orbitals often changes a share by 10 to 60% of itself, and typically moves a centre by 0.1 eV, or by 0.3 for an early metal's d and 0.7 for a metal's p."}, "notes": ["Our DFT code projects the states on free atoms' orbitals, made orthogonal by Löwdin's method, and our own script averages over energy, so counts and shares are approximate.", "A shell's centre is the mean energy of the middle 80% of its filled states, over all its element's atoms, and its marks are the means around their 10% and 90% points. Its count includes its share of the bonds, so a formally empty shell has one too.", "What a shell has below the lowest energy that is counted, as in the 2s bands of N, O and F, is left out, so its count can be short.", "Energies are from the Fermi level, and states are counted down to −12 eV, or −17 for Sn 5s. A shell may have gaps between its marks, so its centre is a mean and needn't be a level. Weight in a distant band can pull a mark far out, and the centre too.", "Densities of states are of both spins, and are converged to about 5%, except beside narrow peaks and in dips. Those at the Fermi level are averaged over about 0.1 eV, so beside a steep edge they take in its tail.", "The rest of the states lies in shells that aren't named, such as most elements' outer s, or in no orbital, as between the atoms. Most metals' empty p shells aren't projected on, so their neighbours' counts and shares take in part of that weight.", "The d shell of Sc is wide enough to take in part of the neighbours' states, so its weight in the filled states and at the Fermi level can be too high.", "These states are calculated without spin–orbit coupling, which would split Sn 5p.", "The remaining notes are on the crystal's structure and ground state.", "r²SCAN can give a metal moments that are too large, or that the real one lacks, and can choose the wrong order."], "structure": {"cell": {"a": 4.171, "c": 4.521}, "sites": [["Sc", "1a", 0, 0, 0], ["Ti", "2e", 0, 0.5, 0.5], ["Sn", "1c", 0.5, 0.5, 0], ["N", "1b", 0, 0, 0.5]], "relaxed_in": "r²SCAN", "starting_structure": "a calculated one from the Alexandria database"}, "values": {"filled_shells": {"Sc 3d": {"electrons_per_atom": 2.0, "centre_eV": -2.51, "lower_mark_eV": -6.3, "upper_mark_eV": -0.3}, "Ti 3d": {"electrons_per_atom": 2.8, "centre_eV": -2.04, "lower_mark_eV": -5.6, "upper_mark_eV": -0.3}, "Sn 5s": {"electrons_per_atom": 1.4, "centre_eV": -8.65, "lower_mark_eV": -9.3, "upper_mark_eV": -6.7}, "Sn 5p": {"electrons_per_atom": 3.3, "centre_eV": -3.24, "lower_mark_eV": -5.2, "upper_mark_eV": -2.2}, "N 2p": {"electrons_per_atom": 4.2, "centre_eV": -5.16, "lower_mark_eV": -6.3, "upper_mark_eV": -3.9}}, "states_at_the_fermi_level_per_eV_per_atom": 0.77, "mean_states_per_eV_per_atom_in_ranges_from_the_fermi_level": {"−1.5 to 0 eV": 0.52, "−0.3 to 0 eV": 0.6, "0 to 0.3 eV": 0.87, "0 to 1.5 eV": 0.88}, "shares_at_the_fermi_level_percent": {"Ti 3d": 67, "Sc 3d": 18, "Sn 5p": 5, "N 2p": 3, "the rest": 8}, "states_at_the_fermi_level_per_eV_per_atom_of_its_element": {"Sc 3d": 0.68, "Ti 3d": 1.28, "Sn 5s": 0.019, "Sn 5p": 0.17, "N 2p": 0.1}}, "ground_state": {"method": "r²SCAN", "program": "our DFT code", "energy_above_hull_meV_per_atom": 103, "magnetic_order": "antiferromagnetic"}, "notes_on_the_results": {"notes": ["Within 1.5 eV of the Fermi level the density of states, per eV and atom and averaged over about 0.1 eV, is highest (1.11) at +0.65 eV. Within 1.5 eV of the Fermi level it is lowest (0.13) at the lower end of that range."]}, "run_times": {"this_property": ["Our DFT code, r²SCAN single point with density of states (10 atoms, 288 k-points, 1,815-point k-mesh for the density of states, spin-polarised): 53 s on 16 vCPUs (AMD EPYC)."]}}